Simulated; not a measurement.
{"formula": "Sr(SeH)I", "space_group": "P6_3mc", "property": "relaxed structure and formation energy", "method": {"name": "r²SCAN+rVV10", "program": "dft"}, "notes": ["The values with spin–orbit coupling rest on a further run, with no atom moved. All the others leave it out.", "The hull is built from a list of measured and predicted phases of these elements, in the same method. Most of those were relaxed by a learned potential and then loosely by DFT, which in a few left the potential's cell as it was.", "The formation energy leaves out zero-point energy, which matters with so much hydrogen.", "Our list of phases has no other structure of this formula, so none was compared.", "The gap in r²SCAN+rVV10 is typically 20 to 30% too narrow, by our tests.", "With spin–orbit coupling a gap in r²SCAN+rVV10 is usually too narrow, so it needn't be nearer the real one than the gap without."], "values": {"formation_energy_eV_per_atom": -1.296, "energy_above_hull_meV_per_atom": 35, "cohesive_energy_eV_per_atom": 3.4, "band_gap_eV": 3.74, "gap_is_direct": true, "least_direct_gap_eV": 3.74, "density_g_per_cm3": 3.91, "volume_Å3_per_atom": 31.26, "magnetic_order": "none", "formation_energy_with_spin_orbit_eV_per_atom": -1.288, "band_gap_with_spin_orbit_eV": 3.63, "least_direct_gap_with_spin_orbit_eV": 3.66, "dimensions_of_bonding": 3, "is_polar": true, "nearest_neighbours_Å": {"H–Se": 1.46, "Sr–Se": 3.05, "H–I": 3.22}, "neighbours": {"Sr": "3 Se at 3.05 Å and 4 I (3 at 3.48 and 1 at 3.79 Å)", "H": "1 Se at 1.46 Å, facing 3 I at 3.22 Å (Se–H···I 116°, beyond van der Waals contact)", "Se": "1 H at 1.46 Å and 3 Sr at 3.05 Å", "I": "3 H at 3.22 Å (bonded to other atoms) and 4 Sr (3 at 3.48 and 1 at 3.79 Å)"}, "lowest_mixture_of_other_formulas": [{"formula": "H2Se", "space_group": "Pbcm", "share_of_atoms": 0.375, "formation_energy_eV_per_atom": -0.012, "structure_is_by_analogy": true}, {"formula": "SrI2", "space_group": "Pnma", "share_of_atoms": 0.375, "formation_energy_eV_per_atom": -1.944, "structure_is_from": "the Materials Project"}, {"formula": "SrSe", "space_group": "Fm-3m", "share_of_atoms": 0.25, "formation_energy_eV_per_atom": -2.388, "structure_is_from": "the Materials Project"}], "energy_above_that_mixture_meV_per_atom": 35}, "structure": {"cell": {"a": 5.036, "c": 11.39}, "sites": [["Sr", "2b", "1/3", "2/3", 0], ["H", "2a", 0, 0, 0.2103], ["Se", "2a", 0, 0, 0.0822], ["I", "2b", "1/3", "2/3", 0.3324]], "relaxed_in": "r²SCAN+rVV10", "before_relaxation": {"source": "a calculated one, made by putting other elements into a structure from the Materials Project or the Crystallography Open Database and relaxing it with the learned potential PET-OMat", "space_group": "P6_3mc", "cell": {"a": 5.062, "c": 12.176}, "sites": [["Sr", "2b", "1/3", "2/3", 0], ["H", "2a", 0, 0, 0.2067], ["Se", "2a", 0, 0, 0.0854], ["I", "2b", "1/3", "2/3", 0.3455]]}}, "notes_on_the_results": {"notes": ["DFT reaches this structure both by itself and after a learned potential has taken the relaxation's first steps. No distortion of lower symmetry was looked for, except any that an order of spins or orbitals brings, so the crystal may be unstable against one.", "Through its 3 Se and 4 I, Sr shares edges with 6 Sr, and corners with 6 Sr.", "The crystal's strongest bonds, judged by their lengths, formed layers before its relaxation, and now form a three-dimensional network. A bond that joins them, Sr–I, has shortened from 4.21 to 3.79 Å.", "The formation energy is relative to fcc Sr (ferromagnetic in r²SCAN+rVV10, unlike the real metal; the moments lower that metal by about 8 meV per Sr atom), H₂ molecules, trigonal Se and solid I₂.", "No moments survive from a start with parallel spins.", "The band gap is direct, at M."], "on_the_method": {"known_error": "On compounds with a large volume per atom in our tests, it missed measured formation enthalpies by 0.06 eV per atom and volumes by 1.7% on average. Its competing phases and elements may have used any of our builds. Put on one zero, their energies agreed within 0.13 meV per atom in nine of ten, but about one magnetic run in fifty ended in another state."}}, "run_times": {"relaxation_and_ground_state": ["r²SCAN+rVV10 single point, 4 runs (8 atoms): from 5 s (32 k-points) to 15 s (256 k-points) on 4 vCPUs, summing to 42 s.", "r²SCAN+rVV10 relaxation, 5 runs (8 atoms): from 8 s (50 k-points, 2 steps) to 80 s (50 k-points, 10 steps) on 4 vCPUs, summing to 2.4 min.", "r²SCAN+rVV10 single point with band energies, 2 runs (8 atoms, 50 k-points): 11 s (bands at 36 k-points) and 11 s (bands at 8 k-points) on 4 vCPUs (Intel Xeon).", "r²SCAN+rVV10+SOC single point with band energies (8 atoms, 32 k-points, bands at 10 k-points): 35 s on 4 vCPUs (Intel Xeon Platinum 8223CL).", "r²SCAN+rVV10+SOC single point with band energies (8 atoms, 32 k-points, with a search for the band edges over many further k-points): 8 s on 16 vCPUs (AMD EPYC).", "Together these used 18 vCPU-minutes."]}}